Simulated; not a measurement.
{"formula": "ZrCo5Si3", "space_group": "P6_3/m", "property": "relaxed structure and formation energy", "method": {"name": "r²SCAN", "program": "dft", "known_error": "On magnetic metals in our tests, it missed measured formation enthalpies by 0.08 eV per atom and volumes by 2% on average. Its competing phases and elements may have used any of our builds. Put on one zero, their energies agreed within 0.13 meV per atom in nine of ten, but about one magnetic run in fifty ended in another state."}, "notes": ["A learned potential took the relaxation's first steps, and DFT finished it. No distortion of lower symmetry was looked for, except any that an order of spins or orbitals brings, so the crystal may be unstable against one.", "The hull is built from a list of measured and predicted phases of these elements, in the same method. Most of those were relaxed by a learned potential and then loosely by DFT, which in a few left the potential's cell as it was.", "In our tests the cohesive energies of 22 transition metals missed by 0.4 eV per atom on average, and a compound carries its elements' errors in proportion.", "The states at the Fermi level are averaged over about 0.1 eV.", "A label such as Co1 counts that element's sites, in the structure's order.", "The formation energy is relative to ω-Zr (lower in r²SCAN than its usual form), ferromagnetic fcc Co (lower in r²SCAN than its usual form) and diamond Si.", "Our list of phases has no other structure of this formula, so none was compared.", "r²SCAN puts the magnetic metals Cr, Fe and Co too low in energy beside many of their compounds, so one that has been made can seem unstable, most of all where that element is among its competing phases. In our tests, the formation energies of CoSb, Co₂P, Zr₂Co, HfCo₂, FeGe, FeSi and Cr₃Si lay about 0.1 to 0.2 eV per atom above measured ones, but those of Pt's alloys with Cr or Fe (CrPt₃, FePt, FePt₃ and Fe₃Pt) lay about as far below.", "r²SCAN can give a metal moments that are too large, or that the real one lacks, and can choose the wrong order."], "caution": "Some of these results are doubtful; see the notes after them.", "structure": {"cell": {"a": 14.408, "c": 3.609}, "sites": [["Zr", "6h", 0.1001, 0.3938, 0.25], ["Co", "6h", 0.0272, 0.127, 0.25], ["Co", "6h", 0.0498, 0.7798, 0.25], ["Co", "6h", 0.2238, 0.6518, 0.25], ["Co", "6h", 0.4152, 0.1495, 0.25], ["Co", "6h", 0.5341, 0.0741, 0.25], ["Si", "6h", 0.0593, 0.6298, 0.25], ["Si", "6h", 0.2517, 0.1346, 0.25], ["Si", "6h", 0.5553, 0.318, 0.25]], "relaxed_in": "r²SCAN", "before_relaxation": {"source": "a calculated one from the Materials Project", "space_group": "P6_3/m", "cell": {"a": 14.547, "c": 3.642}, "sites": [["Zr", "6h", 0.1004, 0.3949, 0.25], ["Co", "6h", 0.0275, 0.1322, 0.25], ["Co", "6h", 0.0478, 0.7795, 0.25], ["Co", "6h", 0.2238, 0.6523, 0.25], ["Co", "6h", 0.4137, 0.1488, 0.25], ["Co", "6h", 0.5347, 0.0745, 0.25], ["Si", "6h", 0.0588, 0.6297, 0.25], ["Si", "6h", 0.2517, 0.1338, 0.25], ["Si", "6h", 0.5551, 0.3176, 0.25]]}}, "values": {"formation_energy_eV_per_atom": -0.518, "energy_above_hull_meV_per_atom": 9, "cohesive_energy_eV_per_atom": 5.33, "band_gap_eV": 0.0, "states_at_fermi_level_per_eV_per_atom": 0.47, "unenhanced_sommerfeld_coefficient_mJ_per_K2_per_mol_of_atoms": 1.11, "density_g_per_cm3": 7.22, "volume_Å3_per_atom": 12.01, "magnetic_order": "ferromagnetic", "kind_of_order_is_decided_in_this_method": false, "net_moment_μB_per_formula_unit": 1.71, "dimensions_of_bonding": 3, "is_polar": false, "nearest_neighbours_Å": {"Co–Si": 2.21, "Zr–Si": 2.8}, "neighbours": {"Zr": "6 Si (2 at 2.80, 2 at 2.82 and 2 at 2.83 Å), 12 Co at 2.88 to 3.44 Å and 2 Zr at 3.61 Å", "Co1": "3 Si (1 at 2.26 and 2 at 2.42 Å) and 9 Co at 2.46 to 2.89 Å", "Co2 and Co5": "4 Si at 2.21 to 2.29 Å, 5 Co at 2.45 to 2.79 Å and 3 Zr at 2.94 to 3.10 Å", "Co3": "5 Si (1 at 2.23 and 4 at 2.34 Å), 6 Co (2 at 2.57, 2 at 2.65 and 2 at 2.66 Å) and 2 Zr at 3.19 and 3.22 Å", "Co4": "4 Si (1 at 2.25, 1 at 2.26 and 2 at 2.29 Å), 5 Co (1 at 2.45, 2 at 2.59 and 2 at 2.66 Å) and 3 Zr (2 at 2.88 and 1 at 3.12 Å)", "Si1": "7 Co (3 at 2.23 and 4 at 2.29 Å) and 2 Zr at 2.80 Å", "Si2": "7 Co at 2.21 to 2.42 Å and 2 Zr at 2.83 Å", "Si3": "6 Co (2 at 2.25 and 4 at 2.34 Å), 2 Si at 2.61 Å and 2 Zr at 2.82 Å"}, "lowest_mixture_of_other_formulas": [{"formula": "ZrCo6Si4", "space_group": "P-6m2", "share_of_atoms": 0.791, "formation_energy_eV_per_atom": -0.523, "structure_is_by_analogy": true}, {"formula": "Zr6Co16Si7", "space_group": "Fm-3m", "share_of_atoms": 0.19, "formation_energy_eV_per_atom": -0.599, "structure_is_from": "the Materials Project"}, {"formula": "Co", "share_of_atoms": 0.02}], "energy_above_that_mixture_meV_per_atom": 9}, "notes_on_the_results": {"notes": ["The relaxed crystal is itself among the listed phases, one from the Materials Project, and the Materials Project or the COD lists a sample in its space group.", "The magnetic order is undecided, since the lowest states are too close to rank with confidence."]}, "run_times": {"relaxation_and_ground_state": ["The learned potential PET-OMat, first guess at the structure, which DFT may not use (54 atoms): 11 s on 4 vCPUs (AMD EPYC).", "r²SCAN single point (54 atoms, 28 k-points, spin-polarised): 6.0 min on 4 vCPUs (Intel Xeon Platinum 8124M).", "r²SCAN single point (54 atoms, 224 k-points, spin-polarised): 6 s on one H100 GPU.", "r²SCAN relaxation (54 atoms, 90 k-points, spin-polarised, 5 steps): 2.8 min on 16 vCPUs (AMD EPYC).", "r²SCAN single point, 49 runs: from 17 s (54 atoms, 99 k-points, light settings) to 11 min (54 atoms, 224 k-points, spin-polarised) on 16 vCPUs, summing to 3.2 h.", "r²SCAN single point, with its SCF unconverged, 7 runs (54 atoms, 99 k-points, spin-polarised, light settings): 11 to 40 min each on 16 vCPUs (AMD EPYC), summing to 3.2 h.", "r²SCAN single point, 8 runs (54 atoms, 99 k-points, spin-polarised, light settings): 18 to 52 min each on 32 vCPUs (Intel Xeon), summing to 3.9 h.", "r²SCAN single point (54 atoms, 99 k-points, spin-polarised, light settings): 17 min on 16 vCPUs (AMD EPYC).", "r²SCAN relaxation (54 atoms, 90 k-points, spin-polarised, 6 steps): 7.9 min on 16 vCPUs (AMD EPYC).", "r²SCAN single point with band energies (54 atoms, 224 k-points, bands at 78 k-points, spin-polarised): 3.3 min on 16 vCPUs (AMD EPYC).", "Together these used 235 vCPU-hours and 6 s of an H100."]}}